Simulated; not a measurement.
{"formula": "KCuO", "space_group": "I4/mmm", "property": "effective masses", "method": {"name": "r²SCAN without spin–orbit coupling or phonons, as the bare bands' conductivity masses, averaged over each edge's carriers at 300 K", "program": "The DFT code and BoltzTraP2 26.3.1"}, "notes": ["A carrier's mass is the harmonic mean over directions.", "The distance to the next band is the least at one k-point, among the states within 0.1 eV of the edge.", "Coordinates of k are in the reciprocal axes of the conventional cell.", "The remaining notes are on the crystal's structure and ground state.", "r²SCAN puts Cu's and Ag's filled d levels too high, so such a compound's gap is typically 0.8 to 1.5 eV too narrow, and can close."], "caution": "Some of these results are doubtful; see the notes after them.", "values": {"electron_mass_mₑ": 0.69, "electron_masses_by_direction_mₑ": {"in the ab plane": 0.48, "along c": 5.0}, "electron_density_of_states_mass_mₑ": 1.0, "effective_density_of_conduction_states_at_300_K_per_cm3": 2.5e+19, "conduction_bottom_at": "Γ", "distance_to_the_next_conduction_band_eV": 0.72, "hole_mass_mₑ": 7.6, "hole_masses_by_direction_mₑ": {"in the ab plane": 21, "along c": 3.4}, "hole_density_of_states_mass_mₑ": 7.6, "effective_density_of_valence_states_at_300_K_per_cm3": 5.2e+20, "valence_top_at": "zone-boundary point k = (1, 0, 0)", "distance_to_the_next_valence_band_eV": 0.19}, "structure": {"cell": {"a": 9.246, "c": 5.487}, "sites": [["K", "8i", 0.3105, 0, 0], ["Cu", "8h", 0.3609, 0.3609, 0], ["O", "8j", 0.2218, 0.5, 0]], "relaxed_in": "r²SCAN", "starting_structure": "a measured one from the Crystallography Open Database"}, "ground_state": {"method": "r²SCAN", "program": "dft", "energy_above_hull_meV_per_atom": 0, "magnetic_order": "none"}, "notes_on_the_results": {"notes": ["The gap of these bands, 1.60 eV, is well under HSE06's with spin–orbit coupling, 2.90, so their edges may be other states than the real ones, or have other shapes."], "on_the_method": {"known_error": "We have no test on bands as narrow as its holes', whose masses depend strongly on the functional, and whose real carriers often hop as small polarons."}}, "run_times": {"this_property": ["r²SCAN single point with band energies, 2 runs (12 atoms, 45 k-points): 9 s (bands at 3 k-points) and 12 s (bands at 36 k-points) on 4 vCPUs (AMD EPYC).", "r²SCAN single point with band energies, 4 runs (12 atoms, 45 k-points): from 9 s (bands at 148 k-points) to 12 s (bands at 320 k-points) on 16 vCPUs (AMD EPYC), summing to 44 s.", "BoltzTraP2, band interpolation and Boltzmann transport (12 atoms, 5 bands, 274 irreducible k-points): 11 s on 4 vCPUs (AMD EPYC).", "Together these used 14 vCPU-minutes."]}}